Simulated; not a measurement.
{"title": "Selective deposition: a molecule's loss from a full layer of OctSH [1-octanethiol] on bare TiN(100), by H₂ [hydrogen]", "notation": "A star marks what is bound to the surface. Where an atom or a bond is called the face's, it may be the layer's.", "scope": "Only a few sorts of loss were searched, and “the by-product” is whatever leaves the layer. The co-reactant has to react within the layer. Any that splits elsewhere on the metal and diffuses in is left out. No other isomer of what leaves was searched.", "series": [{"series": "Selective deposition: a molecule's loss from a layer of OctSH [1-octanethiol] on each surface, by H₂ [hydrogen]", "what_changes": "the surface"}, {"series": "Selective deposition: a molecule's loss from a layer of each inhibitor on bare TiN(100), by H₂ [hydrogen]", "what_changes": "the inhibitor"}, {"series": "Selective deposition: a molecule's loss from a layer of OctSH [1-octanethiol] on bare TiN(100), by each co-reactant", "what_changes": "the co-reactant"}], "method": {"slab": "The slab was cut from the bulk crystal, with 4 atomic layers. The lowest 2 are held at the bulk's places. Its pattern was then repeated in a wider cell. It carries a layer of C₈H₁₇S from OctSH, held by S–Ti bonds (OctSH → C₈H₁₇S* + ½ H₂), with 10 in the cell, or 5.6 per nm². Learned potentials proposed that packing, and it's full by our own criterion. For each sort of loss up to three molecules were tried, from the half that the potential finds better held (or the nearest pairs, for a disulfide), and the easiest is given. A weaker one may go sooner, and the last ones later. For this record DFT relaxed all but the 80 held atoms of the slab's 420 (Ti₈₀C₈₀H₁₇₀N₈₀S₁₀), in a periodic cell of 13.36 by 13.36 Å at 90° (1.78 nm²) that is 35 Å high.", "dft": "Plane-wave PAW DFT, with a cutoff of 510 eV (around which the plane waves fade out), a 2×2 mesh of k-points shifted from Γ by 0.5 and 0.5 of a step, Gaussian smearing of 0.2 eV and a dipole correction. Each gas is one molecule in a box, at the same cutoff. Structures were converged on r²SCAN+rVV10's own forces, to 0.03 eV/Å unless a doubt says otherwise, by our optimiser, in which a learned potential only chooses the next point. Each energy is then a single point with a search for lower electronic states, magnetic ones included. The values in optB88-vdW, rev-vdW-DF2 and RPBE are such single points on r²SCAN+rVV10's structures, and not those methods' own minima or saddles. RPBE has no dispersion term, so can put a state that dispersion binds, as it does a large adsorbed molecule, far too high.", "search_for_poses": "The bound state is the lowest unreacted one that the searches for reactions met, so only places near the reacting sites were tried.", "search_for_reactions": "The sorts of reaction were chosen by rule, from the molecule's groups and the face's sites. Each was searched with the potential PET-MAD (PET-MAD-S 1.6, learned from r²SCAN without spin), with D3(BJ) added, from many docked starts at a few sites of each kind, by climbing from half-made bonds and by driving them. DFT followed the likeliest paths of the likeliest sorts, going by their tops and by how firmly their products are held. A product is its own path's, and a lower one may lie at another site. A saddle has a negative curvature in DFT, and was followed down on both sides. No barrier was searched for between the gas, the bound state and a path's own start. A lower path, or another reaction altogether, may exist.", "warnings": "The optimiser's points go through the program's interface for dynamics, which can warn of a trajectory's energy whenever the search jumps to an unrelated structure. A real change of electronic state at a given structure shows against its single point, and is then listed as a doubt.", "states": "All of these are r²SCAN+rVV10's, unless a key names another method. An atom's number is its place in the cell, and a bonded neighbour is any atom within about 1.3 times the sum of the covalent radii, which at a saddle can be a mere contact. Energies count from the surface before the step, with any arriving gas far away. An imaginary wavenumber is from DFT's curvature along a direction that the optimiser's model gave, so its size is a lower limit. Where a molecule has no bound empty level, its LUMO is a state of its box. The dipole is the whole cell's, and is positive where its positive end is on top. Lists of vibrations hold the other atoms still, and so can give a smaller imaginary one. Positions are those of the molecule and the atoms that hold it, with the vacuum along +z."}, "known_errors": ["This method's transition states missed our check against measurements: r²SCAN+rVV10 put 18 of 19, mostly of small molecules on silicon and metals, lower against the gas than experiments do, and was off by 0.38 eV on average (76% of their mean size, or 3.7 decades in a rate at 250 °C), and rev-vdW-DF2 by 0.30 eV (59%). A second check judged r²SCAN+rVV10's mean errors by pass marks that we fixed beforehand. Its measurements are mostly of small molecules, and its desorptions mostly of weakly bound ones, near 200 K. The 55 free-energy barriers to desorption from metals were 22% off, mostly too high, which passes, but is no better than guessing one value for all (rev-vdW-DF2 was 30% off, mostly too low, and misses). Without Au and Ag r²SCAN+rVV10's error is 32%, which would miss. The 31 on bare oxides and graphite were 18% off, which passes (rev-vdW-DF2 was 29% off, and misses). The 20 prefactors of desorption were 1.5 decades off, mostly too high, which only just passes, but is no better than guessing one value for all. The 16 free-energy barriers to a first reaction on metals were 26% off, mostly too low, which misses (rev-vdW-DF2 was 26% off, mostly too low, and misses). The 14 free-energy barriers to a layer's decomposition on metals were 51% off, mostly too high, which misses, and is no better than guessing one value for all (rev-vdW-DF2 was 50% off, and misses). The worst was four times too high, in a perfect layer that left its fragments no free site, and 3 more layers gave no value. The 10 chances that a precursor reacts at a collision were 4.2 decades off, too high in 8, which misses, and is no better than guessing one value for all (rev-vdW-DF2 was 4.0 decades off, too high in 8, and misses). About half of those references are our estimates from the dose that saturates a face, whereas the calculation is for its best site. The 12 chances that H₂ or CH₄ reacts at a collision with a metal were 1.6 decades off, too high in 12, which passes (rev-vdW-DF2 was 1.0 decades off, too high in 10, and passes). The 43 full layers' densities were 27% off, which misses. On metals the outcome was right for 42 of 43 molecules that react on heating, and 18 of 27 that leave whole, which misses. Another 5 of its slowest cases hadn't ended. No rate was checked for a precursor of Mo, Ru or Hf, on a native oxide, or for any precursor on a layer.", "Outside the rates, energies are electronic ones, extrapolated to no smearing, with no zero-point, thermal or entropy terms and no spin–orbit coupling. They hold for this slab and coverage, and the slab's size wasn't varied for this case.", "The layer is one small, perfect patch, and its neighbours' rearranging adds noise to every energy. A molecule beside a gap, a step or an earlier loss may go much sooner. One that has made further bonds to the face or to its neighbours, which this layer leaves out, may go much later.", "These are calculated steps on ideal slabs, and no forecast of whether or where a film grows, even where the methods agree. A rule that we built on such steps called 22 of 50 published cases of selective deposition rightly (44%), where always saying “no selectivity” gets 25."], "reactions": [{"sort": "the group's replacement by the co-reactant", "equation": "C₈H₁₇S* + H₂ → OctSH + H*", "reacting_bonds": {"where_the_path's_search_began": "at a Ti atom bonded to five N and one S, for the third molecule that was tried", "bonds_to_form": ["H422–S403"], "bonds_to_break": ["H421–H422"], "pairs_that_the_search_drew_together": ["H421–Ti128"], "bonds_free_to_break_or_stay": ["S403–Ti123", "S403–Ti128"]}, "outcome": "One saddle was found on the path. The product has a lower form, which a learned potential found and DFT relaxed, and the way to it wasn't calculated.", "doubts": ["Some of these results are doubtful; see the notes after them."], "values": [{"quantity": "energy of the highest saddle, from the reactants apart", "eV": {"r²SCAN+rVV10": 1.07, "optB88-vdW": 1.12, "rev-vdW-DF2": 1.11, "RPBE": 1.22}, "agreement": "The slab's 3 methods with dispersion agree on the sign, and span 0.05 eV, or 5% of r²SCAN+rVV10's value. RPBE, without dispersion, has the same sign as r²SCAN+rVV10."}, {"quantity": "largest rise to a saddle on the path itself", "definition": "The energy of the saddle less that of the path's start. That minimum lies above the reactants apart, so the rise from the gas is larger.", "eV": {"r²SCAN+rVV10": 0.56, "optB88-vdW": 0.61, "rev-vdW-DF2": 0.58, "RPBE": 0.54}, "agreement": "The slab's 3 methods with dispersion span 0.05 eV, or 9% of r²SCAN+rVV10's value."}, {"quantity": "reaction energy with all the products on the surface, from the reactants apart", "eV": {"r²SCAN+rVV10": 0.95, "optB88-vdW": 0.99, "rev-vdW-DF2": 1.01, "RPBE": 1.14}, "agreement": "The slab's 3 methods with dispersion agree on the sign, and span 0.06 eV, or 6% of r²SCAN+rVV10's value. RPBE, without dispersion, has the same sign as r²SCAN+rVV10."}, {"quantity": "reaction energy with the by-product in the gas, from the reactants apart", "eV": {"r²SCAN+rVV10": 2.53, "optB88-vdW": 2.71, "rev-vdW-DF2": 2.3, "RPBE": -0.84}, "agreement": "The slab's 3 methods with dispersion agree on the sign, and span 0.41 eV, or 16% of r²SCAN+rVV10's value. RPBE, without dispersion, has the opposite sign to r²SCAN+rVV10."}, {"quantity": "the same, with the product in its settled form", "eV": {"r²SCAN+rVV10": 2.25, "optB88-vdW": 2.44, "rev-vdW-DF2": 2.03, "RPBE": -0.94}, "agreement": "The slab's 3 methods with dispersion agree on the sign, and span 0.41 eV, or 18% of r²SCAN+rVV10's value. RPBE, without dispersion, has the opposite sign to r²SCAN+rVV10."}, {"quantity": "desorption energy of the by-product, which includes the surface's relaxation afterwards, with no barrier searched for", "eV": {"r²SCAN+rVV10": 1.59, "optB88-vdW": 1.73, "rev-vdW-DF2": 1.28, "RPBE": -1.98}, "agreement": "The slab's 3 methods with dispersion agree on the sign, and span 0.45 eV, or 28% of r²SCAN+rVV10's value. RPBE, without dispersion, has the opposite sign to r²SCAN+rVV10."}], "states": [{"state": "the path's start", "is": "a minimum", "energy_eV": 0.51, "lengths_Å": {"H422–S403": 2.47, "H421–H422": 0.75, "H421–Ti128": 4.21, "S403–Ti123": 2.58, "S403–Ti128": 2.61}, "bonded_neighbours_Å": {"Ti123": "N156 2.07, N155 2.09, N103 2.11, N159 2.15, N158 2.16, S403 2.58", "Ti128": "N147 2.08, N146 2.09, N108 2.10, N159 2.14, N158 2.16, S403 2.61", "S403": "C402 1.82, Ti123 2.58, Ti128 2.61", "H421": "H422 0.75", "H422": "H421 0.75"}, "bader_charges_e": {"Ti123": 1.91, "Ti128": 1.91, "S403": -0.53, "H421": -0.04, "H422": 0.0, "sum over the atoms from the gas": -0.03}, "work_function_eV": 3.72, "dipole_e_Å": -1.12}, {"state": "the saddle", "is": "a saddle", "energy_eV": 1.07, "lengths_Å": {"H422–S403": 1.46, "H421–H422": 1.25, "H421–Ti128": 3.38, "S403–Ti123": 2.66, "S403–Ti128": 2.67}, "angles_deg": {"H421–H422–S403": 146, "Ti123–S403–H422": 109, "Ti128–S403–H422": 95}, "imaginary_wavenumber_per_cm": 713, "bonded_neighbours_Å": {"Ti123": "N103 2.05, N156 2.07, N155 2.07, N159 2.13, N158 2.16, S403 2.66", "Ti128": "N108 2.04, N146 2.07, N147 2.08, N159 2.13, N158 2.14, S403 2.67", "S403": "H422 1.46, C402 1.81, Ti123 2.66, Ti128 2.67", "H421": "Ti129 1.80", "H422": "S403 1.46"}, "bader_charges_e": {"Ti123": 1.9, "Ti128": 1.89, "S403": -0.35, "H421": -0.4, "H422": 0.18}, "work_function_eV": 3.58, "dipole_e_Å": -0.99, "other_bonds_since_the_reactants": "Ti129–H421 formed"}, {"state": "the path's end", "is": "a minimum", "energy_eV": 0.95, "lengths_Å": {"H422–S403": 1.35, "H421–H422": 2.09, "H421–Ti128": 3.42, "S403–Ti123": 2.73, "S403–Ti128": 2.79}, "bonded_neighbours_Å": {"Ti123": "N103 2.04, N156 2.07, N155 2.07, N159 2.11, N158 2.14, S403 2.73", "Ti128": "N108 2.03, N147 2.07, N146 2.08, N159 2.11, N158 2.14, S403 2.79", "S403": "H422 1.35, C402 1.81, Ti123 2.73, Ti128 2.79", "H421": "Ti129 1.71", "H422": "S403 1.35"}, "bader_charges_e": {"Ti123": 1.9, "Ti128": 1.89, "S403": -0.1, "H421": -0.42, "H422": 0.01}, "work_function_eV": 3.55, "dipole_e_Å": -0.96, "other_bonds_since_the_reactants": "Ti129–H421 formed"}, {"state": "the surface after the step", "is": "a minimum", "lengths_Å": {"H421–Ti128": 3.31}, "bonded_neighbours_Å": {"Ti123": "N103 1.98, N156 2.06, N155 2.07, N159 2.08, N158 2.12", "Ti128": "N108 1.98, N147 2.08, N146 2.08, N159 2.10, N158 2.10", "H421": "Ti129 1.70"}, "bader_charges_e": {"Ti123": 1.9, "Ti128": 1.89, "H421": -0.4}, "work_function_eV": 3.79, "dipole_e_Å": -1.2, "other_bonds_since_the_reactants": "Ti129–H421 formed"}, {"state": "the leaving gas", "is": "a molecule of C₈H₁₈S", "lengths_Å": {"H422–S403": 1.34}, "bonded_neighbours_Å": {"S403": "H422 1.34, C402 1.82", "H422": "S403 1.34"}, "bader_charges_e": {"S403": 0.0, "H422": -0.06}, "homo_lumo_gap_eV": {"r²SCAN+rVV10": 5.37}}, {"state": "the settled product", "bonded_neighbours_Å": {"Ti123": "N103 1.99, N156 2.06, N155 2.07, N159 2.11, N158 2.12", "Ti128": "H421 1.73, N147 2.09, N146 2.10, N159 2.11, N158 2.12, N108 2.22", "H421": "Ti128 1.73"}, "bader_charges_e": {"Ti123": 1.88, "Ti128": 1.93, "H421": -0.47}, "work_function_eV": 3.85, "dipole_e_Å": -1.25}], "vibrations_at_its_top": {"method": "r²SCAN+rVV10, harmonic, with imaginary wavenumbers written as negative", "moving_atoms": "C8H19S", "zero_point_energy_less_the_reactants_eV": 0.07, "wavenumbers_per_cm": [3087, 3083, 3078, 3059, 3048, 3039, 3023, 3017, 3014, 3008, 3007, 2999, 2994, 2988, 2982, 2975, 2973, 1805, 1496, 1490, 1487, 1481, 1471, 1463, 1460, 1459, 1428, 1396, 1387, 1387, 1370, 1341, 1334, 1331, 1322, 1313, 1307, 1288, 1270, 1246, 1232, 1205, 1185, 1140, 1092, 1080, 1076, 1070, 1048, 1032, 1025, 1015, 1002, 937, 900, 875, 849, 783, 749, 740, 739, 736, 610, 491, 451, 385, 310, 271, 261, 241, 213, 204, 198, 178, 162, 156, 138, 119, 114, 95, 85, 80, 50, -703]}, "positions_Å": {"the surface after the step": "N103 12.02 9.35 10.23; N108 13.35 6.68 10.24; Ti123 12.01 9.36 12.21; Ti128 13.34 6.69 12.22; Ti129 16.01 7.98 12.70; N146 12.75 4.69 12.24; N147 15.30 6.00 12.30; N155 10.07 10.06 12.23; N156 12.61 11.33 12.23; N158 11.36 7.35 12.40; N159 13.97 8.68 12.30; H421 15.32 8.48 14.17"}, "notes_on_the_results": {"doubts": ["The path's start lies 0.51 eV above the reactants apart. No path up to it was converged, so a higher saddle may lie there."]}}], "notes_on_the_results": {"doubts": ["No bound state of the whole molecule was found."]}, "run_times": ["r²SCAN+rVV10 relaxation, with the learned potential PET-MAD choosing the steps, 6 runs (395 to 422 atoms): 248 to 1,719 s each on 32 vCPUs (AMD EPYC, Intel Xeon).", "r²SCAN+rVV10 single point, with a search for lower electronic states, 9 runs (395 to 422 atoms): 893 to 3,082 s each on 32 vCPUs (AMD EPYC, Intel Xeon).", "r²SCAN+rVV10 relaxation of a molecule in the DFT code, with the learned potential PET-MAD choosing the steps, 2 runs (2 to 27 atoms): 15 to 174 s each on 8 vCPUs (AMD EPYC, Intel Xeon).", "r²SCAN+rVV10 single point of a molecule in the DFT code, with a search for lower electronic states, 2 runs (2 to 27 atoms): 15 to 145 s each on 8 vCPUs (AMD EPYC, Intel Xeon).", "search for the step's paths with the learned potential PET-MAD and D3(BJ) (422 atoms): 18,080 s on 32 vCPUs (AMD EPYC).", "r²SCAN+rVV10 search for saddles and their ends in the DFT code, with the learned potential PET-MAD choosing the steps (422 atoms): 3,138 s on 32 vCPUs (AMD EPYC).", "anneals by molecular dynamics, and relaxations with a learned potential, and not DFT (395 atoms): 68 s on one shared H100.", "rev-vdW-DF2 single point, with a search for lower electronic states, 2 runs (395 to 420 atoms): 504 to 511 s each on 32 vCPUs (Intel Xeon).", "optB88-vdW single point, with a search for lower electronic states, 2 runs (395 to 420 atoms): 359 to 549 s each on 32 vCPUs (AMD EPYC).", "RPBE single point, with a search for lower electronic states, 2 runs (395 to 420 atoms): 615 to 837 s each on 32 vCPUs (AMD EPYC, Intel Xeon).", "rev-vdW-DF2 single point of a molecule in the DFT code, with a search for lower electronic states, 2 runs (2 to 27 atoms): 9 to 73 s each on 8 vCPUs (AMD EPYC, Intel Xeon).", "optB88-vdW single point of a molecule in the DFT code, with a search for lower electronic states, 2 runs (2 to 27 atoms): 10 to 80 s each on 8 vCPUs (AMD EPYC, Intel Xeon).", "RPBE single point of a molecule in the DFT code, with a search for lower electronic states, 2 runs (2 to 27 atoms): 5 to 43 s each on 8 vCPUs (AMD EPYC, Intel Xeon).", "rev-vdW-DF2 single points on 4 structures in the DFT code, with a search for lower electronic states (422 atoms): 1,317 s on 32 vCPUs (AMD EPYC).", "optB88-vdW single points on 4 structures in the DFT code, with a search for lower electronic states (422 atoms): 2,453 s on 32 vCPUs (Intel Xeon).", "RPBE single points on 4 structures in the DFT code, with a search for lower electronic states (422 atoms): 1,770 s on 32 vCPUs (AMD EPYC).", "r²SCAN+rVV10 force constants by finite differences in the DFT code, 7 runs (395 to 422 atoms): 420 to 9,665 s each on 32 vCPUs (AMD EPYC, Intel Xeon).", "r²SCAN+rVV10 force constants by finite differences in the DFT code, 2 runs (2 to 27 atoms): 29 to 3,074 s each on 8 vCPUs (AMD EPYC, Intel Xeon)."]}